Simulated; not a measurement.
{"material": "amorphous Si₀.₆Ti₀.₄O₂ on Si", "family": "amorphous insulators on silicon, germanium and other cubic channels", "design": {"channel": "Si", "host": "Si", "guest": "Ti", "share": 0.4, "nitrogen": 0}, "what": "one periodic stack of amorphous Si₀.₆Ti₀.₄O₂ and Si(001), with two interfaces", "formula": "Ti16O96Si112", "method": "A stack is periodic, with two abrupt interfaces on Si(001), and has no native oxide, interlayer, hydrogen or fixed charge. The insulator has just enough extra anions to take the electrons of the faces' cut bonds. The insulator was melted and quenched between the faces by the learned potential PET-MAD, with every mass set to 25 u, under restraints that keep the channel whole, its back bonds free of anions, the anions apart and the film unpolarised. Then r²SCAN relaxed it for up to about eight steps at one k-point, with the channel's inner planes held, and lined up the two sides by the potentials at their atoms. The insulator's edges are medians over 6 cells of the glass alone, which PET-MAD quenched and r²SCAN relaxed. They are from PBE0 with 1/ε∞ of exact exchange, in one snapshot of PET-MAD's zero-point and 300 K vibrations. The channel's edges are HSE06's at r²SCAN's lattice, with the valence edge raised as spin–orbit coupling raises r²SCAN's. The code is our DFT code, but for the channel's lattice and spin–orbit shift and the glass's ε∞, which are VASP's.", "check_against_measurements": {"summary": "This method failed its check, against internal photoemission from one group on 12 channels and photoemission from seven groups on silicon. Between channels, a change in the insulator's conduction edge over the channel's valence edge was 0.68 eV off (root mean square), where 0.5 was allowed and predicting no change gives 0.70. A change of insulator was 0.69 eV off for electrons, against 0.64, and 0.87 for holes, against 0.92. Without silica, both were about twice as far off as predicting no change. Against internal photoemission, the conduction edges of insulators other than silica lay 0.5 eV too low on silicon, on average, and 0.5 eV too high on germanium. Barriers for holes were 0.7 eV too high on average, and Al₂O₃'s and HfO₂'s on silicon 0.9 to 2.3 eV too high. Nine of the alloy channels weren't compared, SiGe among them. The channel's gap, which the barrier for electrons subtracts, is unchecked, as are the density, the permittivity and the bonds.", "properties": {}}, "caveats": ["The potential feels no long-range field, and it sets where the ions near the interface end up, and so the interface's dipole. Melting eight pairs again in r²SCAN moved their mean barriers by up to 0.7 eV, and the standard errors leave that out.", "A stack has a gap if r²SCAN gives it over 0.3 eV at its one k-point. The others are averaged in, and the mean is unsound if they are the majority.", "By our own rule, a cell is partly crystallised if its cations' strongest Bragg peak is over half a perfect crystal's. Glassy ones have 0.15 to 0.4 of it, and some lie between.", "The hybrid's gaps of these glasses can miss those of real films by about 2 eV either way. Silica's is 9.9 eV against a measured 8.9 (Afanas'ev and Stesmans, 2000)."], "against_photoemission": "This very pair wasn't compared. In the check's Si₀.₆Hf₀.₄O₂ on Si, the insulator's conduction edge over the channel's valence edge is 0.28 eV above one group's measured value, and the barrier for holes is 1.22 eV above one group's measured value. In the check's SiO₂ on Si, the insulator's conduction edge over the channel's valence edge is 0.11 eV below the median of 3 series of measurements (whose values span 0.2 eV), and the barrier for holes is 1.13 eV above the median of 5 series of measurements (whose values span 0.5 eV). This design may miss by another amount.", "this_stack": {"electron_barrier_ev": null, "hole_barrier_ev": null, "r2scan_gap_at_one_k_point_ev": 0.07}, "mean_of_all_stacks": {"electron_barrier_ev": null, "hole_barrier_ev": null, "percent_with_a_gap": 40.0}, "partly_crystallised": false, "strongest_bragg_peak_of_the_cations": 0.246, "mean_atom_of_the_channel_faces": {"bonds_to_insulator_anions": 2.062, "bonds_to_insulator_cations": 0.0, "bonds_along_the_face": 0.0, "share_with_under_four_bonds": 0.0}, "largest_force_left_ev_angstrom": 0.147, "quench_ps": 13.8, "structure_from_learned_potential": {"lattice_angstrom": [[10.88, 0.0, 0.0], [0.0, 10.88, 0.0], [0.0, 0.0, 33.908]], "sites_fractional": [["Si", 0.0212, 0.0147, 0.3893], ["Si", 0.2007, 0.2342, 0.4013], ["Si", 0.9674, 0.4831, 0.4031], ["Si", 0.2559, 0.7678, 0.3986], ["Si", 0.4594, 0.9765, 0.4015], ["Si", 0.7795, 0.2587, 0.4035], ["Si", 0.5156, 0.5389, 0.4012], ["Si", 0.7235, 0.7433, 0.4017], ["Si", 0.1112, 0.3813, 0.3608], ["Si", 0.3636, 0.1327, 0.3645], ["Si", 0.1315, 0.874, 0.3539], ["Si", 0.3708, 0.6287, 0.3594], ["Si", 0.6228, 0.3735, 0.3676], ["Si", 0.8734, 0.1299, 0.3568], ["Si", 0.6143, 0.8814, 0.3616], ["Si", 0.8666, 0.6291, 0.363], ["Si", 0.9997, 0.2531, 0.3187], ["Si", 0.2564, 0.0063, 0.3191], ["Si", 0.9958, 0.7456, 0.3206], ["Si", 0.2473, 0.4982, 0.3214], ["Si", 0.4988, 0.2514, 0.3244], ["Si", 0.7455, 0.999, 0.321], ["Si", 0.499, 0.7516, 0.3201], ["Si", 0.7456, 0.4971, 0.323], ["Si", 0.125, 0.125, 0.2807], ["Si", 0.375, 0.375, 0.2807], ["Si", 0.125, 0.625, 0.2807], ["Si", 0.375, 0.875, 0.2807], ["Si", 0.625, 0.125, 0.2807], ["Si", 0.875, 0.375, 0.2807], ["Si", 0.625, 0.625, 0.2807], ["Si", 0.875, 0.875, 0.2807], ["Si", 0.0, 0.0, 0.2406], ["Si", 0.25, 0.25, 0.2406], ["Si", 0.0, 0.5, 0.2406], ["Si", 0.25, 0.75, 0.2406], ["Si", 0.5, 0.0, 0.2406], ["Si", 0.75, 0.25, 0.2406], ["Si", 0.5, 0.5, 0.2406], ["Si", 0.75, 0.75, 0.2406], ["Si", 0.125, 0.375, 0.2005], ["Si", 0.375, 0.125, 0.2005], ["Si", 0.125, 0.875, 0.2005], ["Si", 0.375, 0.625, 0.2005], ["Si", 0.625, 0.375, 0.2005], ["Si", 0.875, 0.125, 0.2005], ["Si", 0.625, 0.875, 0.2005], ["Si", 0.875, 0.625, 0.2005], ["Si", 0.0, 0.25, 0.1604], ["Si", 0.25, 0.0, 0.1604], ["Si", 0.0, 0.75, 0.1604], ["Si", 0.25, 0.5, 0.1604], ["Si", 0.5, 0.25, 0.1604], ["Si", 0.75, 0.0, 0.1604], ["Si", 0.5, 0.75, 0.1604], ["Si", 0.75, 0.5, 0.1604], ["Si", 0.125, 0.125, 0.1203], ["Si", 0.375, 0.375, 0.1203], ["Si", 0.125, 0.625, 0.1203], ["Si", 0.375, 0.875, 0.1203], ["Si", 0.625, 0.125, 0.1203], ["Si", 0.875, 0.375, 0.1203], ["Si", 0.625, 0.625, 0.1203], ["Si", 0.875, 0.875, 0.1203], ["Si", 0.9999, 0.9985, 0.0797], ["Si", 0.2491, 0.2494, 0.0833], ["Si", 0.9977, 0.5019, 0.08], ["Si", 0.2508, 0.7507, 0.0786], ["Si", 0.503, 0.9952, 0.0799], ["Si", 0.753, 0.2449, 0.0783], ["Si", 0.5057, 0.4921, 0.0818], ["Si", 0.7517, 0.7479, 0.0794], ["Si", 0.1264, 0.3741, 0.0437], ["Si", 0.3612, 0.1136, 0.0466], ["Si", 0.1223, 0.8757, 0.0378], ["Si", 0.3768, 0.6122, 0.0435], ["Si", 0.6234, 0.3669, 0.0391], ["Si", 0.8758, 0.1157, 0.0368], ["Si", 0.625, 0.8674, 0.0378], ["Si", 0.8733, 0.6204, 0.0378], ["Si", 0.0296, 0.2307, 0.0041], ["Si", 0.1839, 0.0004, 0.9839], ["Si", 0.984, 0.7611, 0.9975], ["Si", 0.2723, 0.4702, 0.0033], ["Si", 0.4622, 0.2542, 0.0086], ["Si", 0.773, 0.9636, 0.9964], ["Si", 0.5181, 0.7085, 0.0036], ["Si", 0.7273, 0.5121, 0.9986], ["O", 0.2858, 0.9119, 0.6016], ["O", 0.5856, 0.1302, 0.9005], ["Si", 0.7077, 0.9162, 0.8328], ["Ti", 0.2334, 0.1939, 0.8686], ["O", 0.521, 0.9968, 0.7422], ["O", 0.9814, 0.7684, 0.4794], ["O", 0.5428, 0.2144, 0.5304], ["O", 0.8743, 0.3706, 0.4164], ["Ti", 0.4898, 0.0813, 0.4945], ["O", 0.2221, 0.5209, 0.9608], ["O", 0.6345, 0.5115, 0.784], ["O", 0.0009, 0.4936, 0.9182], ["O", 0.0653, 0.8389, 0.8751], ["O", 0.6244, 0.8102, 0.813], ["O", 0.2653, 0.5686, 0.7035], ["O", 0.0161, 0.5499, 0.4434], ["O", 0.7163, 0.0066, 0.9539], ["O", 0.7948, 0.2247, 0.5104], ["O", 0.456, 0.1229, 0.6308], ["O", 0.6975, 0.1435, 0.7], ["Si", 0.5471, 0.4732, 0.6834], ["O", 0.356, 0.2169, 0.9047], ["Si", 0.7705, 0.1021, 0.4839], ["O", 0.6293, 0.4002, 0.7149], ["Si", 0.9065, 0.393, 0.9363], ["O", 0.8415, 0.4158, 0.7515], ["O", 0.4264, 0.3848, 0.6747], ["O", 0.3663, 0.1843, 0.4756], ["O", 0.681, 0.0599, 0.8131], ["O", 0.1371, 0.6131, 0.5083], ["O", 0.2227, 0.5981, 0.8781], ["O", 0.0781, 0.2612, 0.871], ["Ti", 0.2563, 0.4031, 0.6985], ["Ti", 0.9843, 0.9502, 0.843], ["O", 0.1958, 0.0303, 0.8714], ["O", 0.1097, 0.9652, 0.9428], ["O", 0.6715, 0.2733, 0.637], ["O", 0.1613, 0.2459, 0.5194], ["O", 0.8156, 0.9802, 0.749], ["O", 0.2769, 0.2463, 0.8197], ["O", 0.877, 0.8605, 0.9847], ["O", 0.6231, 0.6145, 0.9855], ["O", 0.0269, 0.0028, 0.7937], ["O", 0.1978, 0.6893, 0.5917], ["Ti", 0.5795, 0.6453, 0.8163], ["Si", 0.6314, 0.3923, 0.6115], ["O", 0.1107, 0.1161, 0.4106], ["O", 0.5149, 0.9089, 0.6734], ["Si", 0.3178, 0.5541, 0.8447], ["O", 0.29, 0.3399, 0.7468], ["O", 0.5019, 0.602, 0.7012], ["Si", 0.1557, 0.9633, 0.6856], ["O", 0.7518, 0.1633, 0.4394], ["O", 0.4154, 0.6521, 0.8248], ["Ti", 0.129, 0.5962, 0.9251], ["Ti", 0.6729, 0.0715, 0.7457], ["O", 0.9769, 0.3015, 0.9655], ["Si", 0.3865, 0.867, 0.9436], ["O", 0.6222, 0.2966, 0.8442], ["O", 0.8995, 0.2266, 0.66], ["Ti", 0.0657, 0.2349, 0.6485], ["O", 0.0645, 0.2455, 0.5949], ["Si", 0.1634, 0.9149, 0.9014], ["O", 0.5069, 0.0253, 0.4426], ["O", 0.6518, 0.0308, 0.4994], ["O", 0.2012, 0.3111, 0.4428], ["O", 0.2971, 0.1994, 0.5819], ["Si", 0.7103, 0.2104, 0.8192], ["Si", 0.8955, 0.8713, 0.4588], ["O", 0.3274, 0.9732, 0.9714], ["Si", 0.3719, 0.6717, 0.6948], ["O", 0.3824, 0.7869, 0.7255], ["O", 0.6326, 0.5789, 0.8616], ["Si", 0.2629, 0.2817, 0.4853], ["O", 0.8536, 0.2368, 0.8279], ["O", 0.2055, 0.4276, 0.5719], ["Ti", 0.9813, 0.3253, 0.7426], ["Si", 0.7624, 0.175, 0.6569], ["O", 0.1515, 0.8399, 0.6585], ["Si", 0.2274, 0.3538, 0.7902], ["O", 0.1447, 0.1432, 0.9897], ["O", 0.4877, 0.3707, 0.5981], ["O", 0.283, 0.8308, 0.9109], ["O", 0.7916, 0.4584, 0.9581], ["O", 0.0797, 0.3433, 0.7842], ["O", 0.2316, 0.3112, 0.6497], ["Si", 0.9633, 0.0184, 0.7506], ["O", 0.8577, 0.3068, 0.9], ["O", 0.6245, 0.6361, 0.4133], ["Ti", 0.5668, 0.4262, 0.8734], ["O", 0.6003, 0.446, 0.4991], ["O", 0.9655, 0.9157, 0.4197], ["Si", 0.4268, 0.9241, 0.7118], ["O", 0.3711, 0.3631, 0.9919], ["O", 0.0549, 0.7102, 0.9579], ["O", 0.6246, 0.5026, 0.6437], ["O", 0.8482, 0.8746, 0.8261], ["O", 0.8765, 0.9955, 0.4842], ["O", 0.7419, 0.0463, 0.6337], ["Ti", 0.2349, 0.5822, 0.5506], ["Si", 0.6951, 0.4048, 0.7569], ["Ti", 0.3805, 0.0252, 0.5788], ["O", 0.118, 0.0841, 0.6602], ["O", 0.2952, 0.992, 0.7026], ["O", 0.9566, 0.1637, 0.7399], ["O", 0.3532, 0.7184, 0.6498], ["O", 0.3879, 0.6177, 0.5327], ["O", 0.3601, 0.8674, 0.4117], ["Si", 0.6288, 0.9968, 0.9159], ["O", 0.4088, 0.4476, 0.8624], ["Si", 0.4938, 0.2231, 0.9239], ["O", 0.1864, 0.718, 0.4382], ["Ti", 0.5783, 0.0004, 0.6336], ["O", 0.6797, 0.2522, 0.7728], ["Si", 0.245, 0.7864, 0.6244], ["Ti", 0.3858, 0.2749, 0.6257], ["Ti", 0.4492, 0.5101, 0.4945], ["O", 0.7136, 0.4039, 0.5732], ["O", 0.3253, 0.4054, 0.503], ["O", 0.4271, 0.746, 0.9668], ["O", 0.6946, 0.9297, 0.8794], ["Si", 0.1772, 0.2824, 0.5655], ["O", 0.5068, 0.9184, 0.923], ["O", 0.5313, 0.946, 0.5878], ["O", 0.2493, 0.4896, 0.8078], ["Ti", 0.6658, 0.3189, 0.5279], ["O", 0.3841, 0.9977, 0.5277], ["O", 0.9304, 0.0737, 0.8751], ["O", 0.7709, 0.804, 0.4432], ["Si", 0.9338, 0.2222, 0.8691], ["O", 0.0509, 0.947, 0.7195], ["O", 0.0797, 0.3589, 0.6992], ["O", 0.5037, 0.179, 0.9689], ["O", 0.4358, 0.5251, 0.4414], ["Si", 0.0805, 0.6628, 0.4673], ["O", 0.5526, 0.3606, 0.9216]]}, "structure_after_r2scan": {"lattice_angstrom": [[10.88, 0.0, 0.0], [0.0, 10.88, 0.0], [0.0, 0.0, 33.908]], "sites_fractional": [["Si", 0.0249, 0.0147, 0.3887], ["Si", 0.2036, 0.2317, 0.4007], ["Si", 0.9717, 0.4831, 0.4033], ["Si", 0.2608, 0.7688, 0.3978], ["Si", 0.4625, 0.9756, 0.3999], ["Si", 0.7847, 0.2603, 0.4032], ["Si", 0.5222, 0.5367, 0.4005], ["Si", 0.7262, 0.7425, 0.4014], ["Si", 0.1144, 0.3814, 0.3612], ["Si", 0.366, 0.1329, 0.3642], ["Si", 0.1344, 0.874, 0.3535], ["Si", 0.3744, 0.6271, 0.3599], ["Si", 0.6268, 0.3724, 0.3675], ["Si", 0.8758, 0.1296, 0.3571], ["Si", 0.6173, 0.8803, 0.3614], ["Si", 0.8704, 0.6296, 0.3634], ["Si", 0.0011, 0.2539, 0.3188], ["Si", 0.2579, 0.007, 0.3187], ["Si", 0.9975, 0.7465, 0.3205], ["Si", 0.249, 0.499, 0.3213], ["Si", 0.5005, 0.2519, 0.3239], ["Si", 0.747, 0.9998, 0.3208], ["Si", 0.4999, 0.7516, 0.32], ["Si", 0.7482, 0.4983, 0.3229], ["Si", 0.125, 0.125, 0.2807], ["Si", 0.375, 0.375, 0.2807], ["Si", 0.125, 0.625, 0.2807], ["Si", 0.375, 0.875, 0.2807], ["Si", 0.625, 0.125, 0.2807], ["Si", 0.875, 0.375, 0.2807], ["Si", 0.625, 0.625, 0.2807], ["Si", 0.875, 0.875, 0.2807], ["Si", 0.0, 0.0, 0.2406], ["Si", 0.25, 0.25, 0.2406], ["Si", 0.0, 0.5, 0.2406], ["Si", 0.25, 0.75, 0.2406], ["Si", 0.5, 0.0, 0.2406], ["Si", 0.75, 0.25, 0.2406], ["Si", 0.5, 0.5, 0.2406], ["Si", 0.75, 0.75, 0.2406], ["Si", 0.125, 0.375, 0.2005], ["Si", 0.375, 0.125, 0.2005], ["Si", 0.125, 0.875, 0.2005], ["Si", 0.375, 0.625, 0.2005], ["Si", 0.625, 0.375, 0.2005], ["Si", 0.875, 0.125, 0.2005], ["Si", 0.625, 0.875, 0.2005], ["Si", 0.875, 0.625, 0.2005], ["Si", 0.0, 0.25, 0.1604], ["Si", 0.25, 0.0, 0.1604], ["Si", 0.0, 0.75, 0.1604], ["Si", 0.25, 0.5, 0.1604], ["Si", 0.5, 0.25, 0.1604], ["Si", 0.75, 0.0, 0.1604], ["Si", 0.5, 0.75, 0.1604], ["Si", 0.75, 0.5, 0.1604], ["Si", 0.125, 0.125, 0.1203], ["Si", 0.375, 0.375, 0.1203], ["Si", 0.125, 0.625, 0.1203], ["Si", 0.375, 0.875, 0.1203], ["Si", 0.625, 0.125, 0.1203], ["Si", 0.875, 0.375, 0.1203], ["Si", 0.625, 0.625, 0.1203], ["Si", 0.875, 0.875, 0.1203], ["Si", 0.0031, 0.997, 0.0797], ["Si", 0.2511, 0.2481, 0.0836], ["Si", 0.9969, 0.5027, 0.0802], ["Si", 0.2507, 0.7512, 0.079], ["Si", 0.5011, 0.9975, 0.0794], ["Si", 0.754, 0.2456, 0.0789], ["Si", 0.5054, 0.493, 0.082], ["Si", 0.7503, 0.7498, 0.0788], ["Si", 0.1269, 0.374, 0.0448], ["Si", 0.3529, 0.1079, 0.0445], ["Si", 0.1268, 0.8763, 0.037], ["Si", 0.3767, 0.6146, 0.0437], ["Si", 0.6239, 0.367, 0.0396], ["Si", 0.8796, 0.118, 0.038], ["Si", 0.6237, 0.8712, 0.0362], ["Si", 0.8739, 0.6224, 0.0374], ["Si", 0.0326, 0.2317, 0.0047], ["Si", 0.2056, 0.0075, 0.9873], ["Si", 0.9856, 0.7656, 0.998], ["Si", 0.2729, 0.4694, 0.005], ["Si", 0.4611, 0.2548, 0.0108], ["Si", 0.7795, 0.9699, 0.9974], ["Si", 0.5166, 0.709, 0.0027], ["Si", 0.7261, 0.5139, 0.9996], ["O", 0.3132, 0.9402, 0.6032], ["O", 0.5802, 0.1308, 0.9018], ["Si", 0.7217, 0.9292, 0.8348], ["Ti", 0.2386, 0.2104, 0.8687], ["O", 0.5327, 0.0134, 0.7443], ["O", 0.9871, 0.7677, 0.4786], ["O", 0.5444, 0.1959, 0.5367], ["O", 0.8784, 0.3715, 0.4173], ["Ti", 0.4963, 0.0707, 0.493], ["O", 0.22, 0.5199, 0.9624], ["O", 0.6463, 0.5235, 0.7875], ["O", 0.9987, 0.4974, 0.9192], ["O", 0.0846, 0.8526, 0.875], ["O", 0.6363, 0.8218, 0.8164], ["O", 0.2817, 0.5902, 0.7022], ["O", 0.0236, 0.5474, 0.4439], ["O", 0.7336, 0.0296, 0.9552], ["O", 0.7968, 0.2182, 0.513], ["O", 0.4739, 0.1453, 0.6322], ["O", 0.7144, 0.1635, 0.7033], ["Si", 0.5629, 0.4916, 0.6833], ["O", 0.3581, 0.23, 0.906], ["Si", 0.7777, 0.1008, 0.4835], ["O", 0.637, 0.4201, 0.7171], ["Si", 0.9055, 0.3968, 0.9379], ["O", 0.851, 0.4293, 0.7516], ["O", 0.4409, 0.4062, 0.674], ["O", 0.3664, 0.1726, 0.4797], ["O", 0.6932, 0.0724, 0.8144], ["O", 0.1481, 0.6191, 0.508], ["O", 0.2294, 0.6094, 0.8808], ["O", 0.0836, 0.2779, 0.8713], ["Ti", 0.2715, 0.4241, 0.6984], ["Ti", 0.9998, 0.9614, 0.8437], ["O", 0.2033, 0.0481, 0.871], ["O", 0.1351, 0.9653, 0.944], ["O", 0.685, 0.2863, 0.6402], ["O", 0.1661, 0.2569, 0.5207], ["O", 0.8325, 0.9959, 0.7501], ["O", 0.2829, 0.2613, 0.8194], ["O", 0.8794, 0.8645, 0.984], ["O", 0.6215, 0.6141, 0.9853], ["O", 0.0434, 0.0158, 0.7944], ["O", 0.2172, 0.7171, 0.5902], ["Ti", 0.5902, 0.6573, 0.8204], ["Si", 0.6502, 0.4022, 0.6125], ["O", 0.113, 0.1151, 0.4113], ["O", 0.5294, 0.9325, 0.6742], ["Si", 0.3261, 0.5666, 0.8478], ["O", 0.3044, 0.3631, 0.7473], ["O", 0.5194, 0.6237, 0.6989], ["Si", 0.1712, 0.9826, 0.6859], ["O", 0.7571, 0.168, 0.4405], ["O", 0.426, 0.6642, 0.8285], ["Ti", 0.1289, 0.5974, 0.9271], ["Ti", 0.6874, 0.0844, 0.7483], ["O", 0.9758, 0.3065, 0.9673], ["Si", 0.4045, 0.8705, 0.9432], ["O", 0.6284, 0.3047, 0.847], ["O", 0.9143, 0.2506, 0.6636], ["Ti", 0.0811, 0.2563, 0.6499], ["O", 0.0788, 0.2666, 0.5965], ["Si", 0.1845, 0.9283, 0.9013], ["O", 0.5137, 0.0239, 0.4413], ["O", 0.659, 0.0279, 0.4983], ["O", 0.2115, 0.3063, 0.4429], ["O", 0.3114, 0.2171, 0.5818], ["Si", 0.7183, 0.2237, 0.8209], ["Si", 0.9003, 0.8701, 0.458], ["O", 0.3469, 0.9752, 0.9713], ["Si", 0.3887, 0.6929, 0.6934], ["O", 0.397, 0.8054, 0.7249], ["O", 0.6382, 0.5897, 0.8656], ["Si", 0.2692, 0.2788, 0.4858], ["O", 0.8621, 0.2509, 0.8287], ["O", 0.2218, 0.4447, 0.5719], ["Ti", 0.9925, 0.3421, 0.7414], ["Si", 0.7797, 0.1921, 0.6605], ["O", 0.1697, 0.8623, 0.6574], ["Si", 0.2378, 0.3719, 0.7905], ["O", 0.1435, 0.1462, 0.987], ["O", 0.5073, 0.3851, 0.5977], ["O", 0.3136, 0.8545, 0.9054], ["O", 0.7884, 0.4611, 0.9585], ["O", 0.0903, 0.3651, 0.7826], ["O", 0.2471, 0.3284, 0.6508], ["Si", 0.9798, 0.0333, 0.7515], ["O", 0.8592, 0.3099, 0.9014], ["O", 0.6282, 0.6353, 0.4141], ["Ti", 0.5738, 0.4349, 0.8765], ["O", 0.6059, 0.4279, 0.5013], ["O", 0.9682, 0.9148, 0.4188], ["Si", 0.4411, 0.9442, 0.7126], ["O", 0.3715, 0.3634, 0.9925], ["O", 0.0564, 0.7143, 0.9578], ["O", 0.6459, 0.5147, 0.6441], ["O", 0.8615, 0.8877, 0.8271], ["O", 0.8836, 0.9947, 0.4838], ["O", 0.762, 0.0632, 0.6373], ["Ti", 0.2469, 0.6009, 0.5505], ["Si", 0.7048, 0.4193, 0.7589], ["Ti", 0.4086, 0.0458, 0.5758], ["O", 0.1319, 0.1054, 0.6615], ["O", 0.3091, 0.012, 0.7038], ["O", 0.9755, 0.1794, 0.7412], ["O", 0.3714, 0.7412, 0.6487], ["O", 0.3992, 0.6176, 0.5317], ["O", 0.363, 0.8687, 0.4122], ["Si", 0.6428, 0.0066, 0.9186], ["O", 0.4159, 0.4578, 0.865], ["Si", 0.4951, 0.2281, 0.9259], ["O", 0.1922, 0.7179, 0.4375], ["Ti", 0.5963, 0.0245, 0.6351], ["O", 0.688, 0.2686, 0.775], ["Si", 0.2656, 0.8129, 0.6231], ["Ti", 0.3997, 0.2928, 0.6251], ["Ti", 0.4608, 0.5044, 0.4944], ["O", 0.7326, 0.3991, 0.5741], ["O", 0.3406, 0.3982, 0.5027], ["O", 0.4241, 0.7413, 0.9653], ["O", 0.711, 0.9467, 0.8811], ["Si", 0.1905, 0.2995, 0.5659], ["O", 0.5393, 0.9092, 0.9298], ["O", 0.5574, 0.9691, 0.5885], ["O", 0.2588, 0.5051, 0.81], ["Ti", 0.6671, 0.3054, 0.5323], ["O", 0.4007, 0.9835, 0.5282], ["O", 0.9421, 0.0847, 0.8749], ["O", 0.7743, 0.804, 0.4431], ["Si", 0.941, 0.2332, 0.8701], ["O", 0.0666, 0.9632, 0.7197], ["O", 0.0944, 0.3799, 0.699], ["O", 0.5063, 0.1833, 0.9705], ["O", 0.4465, 0.5175, 0.4418], ["Si", 0.0872, 0.6631, 0.4665], ["O", 0.5581, 0.3646, 0.9235]]}, "definitions": "The barrier for holes is the channel's valence edge less the insulator's, and that for electrons is the insulator's conduction edge less the channel's. By our own rule, the glass's valence edge passes over one filled level for every 20 anions, which in oxides usually puts it 0.2 to 0.7 eV under the highest, and with nitrogen can put it further. Its conduction edge passes over up to as many empty levels that are spread over fewer than ten atoms.", "notes_on_the_results": {"why_null": "Most of this design's stacks have no gap, so charge can cross their interfaces and pin the line-up. The mean barriers are left null, as are those of each stack with no gap."}, "run_times": ["r²SCAN and HSE06 on the channel's crystal in our DFT code (8 atoms): 26 s on 16 vCPUs (Intel Xeon).", "melt, quench and vibrations of the glass with PET-MAD, 6 runs (111 atoms): 844 to 1,694 s each on 4 vCPUs (AMD EPYC, Intel Xeon).", "r²SCAN relaxation of the glass in our DFT code, 6 runs (111 atoms): 128 to 650 s each on 16 vCPUs (AMD EPYC).", "levels of the glass in our DFT code, once with HSE06 and twice with dielectric-dependent PBE0, 6 runs (111 atoms): 292 to 588 s each on 16 vCPUs (AMD EPYC, Intel Xeon).", "melt and quench of the insulator on the channel with PET-MAD, 10 runs (224 atoms): 912 to 1,207 s each on 16 vCPUs (AMD EPYC, Intel Xeon).", "r²SCAN relaxation of the stack in our DFT code, 10 runs (224 atoms): 100 to 303 s each on 16 vCPUs (AMD EPYC, Intel Xeon)."]}